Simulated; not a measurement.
{"formula": "Sr5Ge2Sb2", "space_group": "Cmce", "property": "magnetic ground state among collinear orders", "method": {"name": "r²SCAN+rVV10", "program": "dft", "known_error": "On insulators without a U in our tests, it told rightly whether a magnet has a net moment or is an antiferromagnet in 124 of 135, missed measured ordered moments by 0.4 μB on average, and gave an order to 9 of 22 that really have none. Its competing phases and elements may have used any of our builds. Put on one zero, their energies agreed within 0.13 meV per atom in nine of ten, but about one magnetic run in fifty ended in another state."}, "notes": ["The moments are spins alone, and a site's is that within a sphere whose radius is about 0.4 of its atom's shortest bond.", "A label such as Sr2 counts that element's sites, in the structure's order.", "The values with spin–orbit coupling rest on a further run, with no atom moved and the spins started along c. All the others leave it out."], "caution": "Some of these results are doubtful; see the notes after them.", "values": {"magnetic_order": "antiferromagnetic", "kind_of_order_is_decided_in_this_method": true, "net_moment_μB_per_formula_unit": 0.0, "site_moments_μB": {"Sr2": 0.0, "Ge": [0.16, -0.16]}, "with_spin_orbit": {"sizes_of_spin_moments_μB": {"Ge": 0.16}}, "without_it_on_the_same_k_points": {"sizes_of_spin_moments_μB": {"Ge": 0.16}}, "list_of_orders": [{"order": "the ground state's order (spins opposed in half of the Ge–Ge pairs at 4.95 Å and half at 8.76 Å)", "energy_meV_per_magnetic_atom": -7.0}, {"order": "spins opposed in all of the Ge–Ge pairs at 4.95 Å and none at 8.76 Å", "energy_meV_per_magnetic_atom": -4.1}, {"order": "spins opposed in none of the Ge–Ge pairs at 4.95 Å and all at 8.76 Å", "energy_meV_per_magnetic_atom": -3.6}, {"order": "spins opposed in all of the Ge–Ge pairs at 4.95 Å and all at 8.76 Å", "energy_meV_per_magnetic_atom": -2.5}, {"order": "parallel spins", "energy_meV_per_magnetic_atom": 0}]}, "structure": {"cell": {"a": 16.777, "b": 8.518, "c": 8.523}, "sites": [["Sr", "4a", 0, 0, 0], ["Sr", "16g", 0.142, 0.1713, 0.331], ["Ge", "8f", 0, 0.1018, 0.6019], ["Sb", "8d", 0.1981, 0, 0]], "relaxed_in": "r²SCAN+rVV10", "starting_structure": "a calculated one from the Alexandria database"}, "ground_state": {"method": "r²SCAN+rVV10", "program": "dft", "energy_above_hull_meV_per_atom": 66}, "notes_on_the_results": {"notes": ["By their coarse meshes of k-points, the list's energies can be several meV off.", "Spins are parallel out to 2.45 Å, and opposed in half of the Ge–Ge pairs at 4.95 Å and in all at 7.00 Å. The spins form alternating (111) layers, 1.1 to 3.4 Å apart.", "This is the lowest state found from 12 collinear starts. The list's distances and energies, per Ge, are from rougher runs with fewer k-points, on the structure relaxed from parallel spins. With the full k-points, and relaxed only where that promised a gain, this state lies 7.8 meV per Ge below parallel spins. Relaxing this order promised next to no gain, so its structure is the one to which the parallel start relaxed. The list leaves out the state without moments, which lies at +90.", "The ground state's band edges weren't searched for again with spin–orbit coupling, so its gap with that may be too wide.", "In r²SCAN+rVV10, a gap as narrow as this crystal's is often half the real one, or less."]}}